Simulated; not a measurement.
{"material": "amorphous Al₆₀Zr₃₃Si₇ oxynitride with 40% N", "family": "amorphous high-κ oxides", "design": {"base": "Al", "second": "Zr", "second_percent": 33, "third": "Si", "third_percent": 7, "fourth": null, "fourth_percent": 0, "nitrogen": 40}, "nominal_atomic_percent": {"Al": 24.83, "N": 23.45, "O": 35.17, "Si": 2.9, "Zr": 13.66}, "method": "One cell of this glass, which learned potentials quenched from the melt and DFT then relaxed. One cell's values scatter about the glass's. Springs kept the hot anions from pairing. So fast a quench leaves more disorder than a real glass has, and the composition may really crystallise or unmix. VASP then calculated the cells in r²SCAN+rVV10 at one k-point, without spin. A cell counts as relaxed if no force is over 0.15 eV/Å. A learned potential proposes how the ions follow a strain or a field, and directions in which it slides are pinned. That can leave one cell's modulus a fifth too high. The moduli are Voigt's averages, an upper bound. Neighbours are counted within 1.32 times the cation's usual distance to its three nearest anions, and their means are over the cations. The mean bond length averages each kind of bond's median. The formation energy is from the elements' crystals and molecules, whose runs had their own cutoff and k-meshes, with no correction. The electrons' responses are plain r²SCAN's. The spectrum is of independent electrons on a finer mesh, with the empty bands raised by HSE06's shift. Tauc's line is fitted where α is 30,000 to 200,000 per cm, and no gap is given where it ends well below the cells' lowest transitions. The index is at 633 nm, from ε∞ in a finite field, with that spectrum's dispersion.", "check_against_measurements": {"summary": "Against measurements on dense films and bulk glasses of oxides and oxynitrides, this method's mean error, and its root-mean-square error in a change, were: density 1% low and 5% (45 cases); Young's modulus 18% low and 21% (29 cases); index 1% high and 3% (34 cases); dielectric constant κ 3% low and 37% (76 cases); Tauc gap 13% low and 23% (31 cases, and 1 with no value). Over amorphous materials of all sorts, they were 1% high and 2% for 50 bond lengths, and 1% high and 13% for 53 coordination numbers. No formation energy or thermal conductivity was compared.", "properties": {"density": {"bar": "met", "least_change_taken_as_resolved": "12%"}, "Young's modulus": {"bar": "missed, with an error in a change of 21% (23% among films), against a bar of 11% and 64% for predicting no change", "least_change_taken_as_resolved": "26%"}, "refractive index": {"bar": "missed, with an error in a change of 4.1% among films, against a bar of 3.5% and 19% for predicting no change", "least_change_taken_as_resolved": "7%"}, "dielectric constant κ": {"bar": "missed, with an error in a change of 37% (45% among films), against a bar of 15% and 90% for predicting no change", "least_change_taken_as_resolved": "57%"}, "Tauc gap": {"bar": "missed, with an error in a change of 23%, against a bar of 9% and 39% for predicting no change", "least_change_taken_as_resolved": "26%"}, "mean bond length": {"bar": "missed, with an error in a change of 2.7% among films, against a bar of 2% and 22% for predicting no change", "least_change_taken_as_resolved": "4%"}, "mean coordination number": {"bar": "missed, with an error in a change of 13% (15% among films), against a bar of 10% and 69% for predicting no change", "least_change_taken_as_resolved": "17%"}}}, "known_limit": "In the comparison with measurements, five of nine films with much La or Zr had a calculated κ of 1.6 to 1.8 times the measured one, though two of LaLuO₃ had a third too little. So a rise in κ that comes from adding either may not be real.", "atoms_in_the_cell": {"Al": 25, "N": 23, "O": 35, "Si": 2, "Zr": 14}, "density_g_per_cm3": 4.026, "youngs_modulus_gpa": 152.495, "mean_coordination": 4.805, "mean_bond_length_angstrom": 1.979, "formation_energy_ev_per_atom": -2.532, "bulk_modulus_gpa": 123.601, "shear_modulus_gpa": 58.907, "failures": [], "structure_from_the_learned_potential": {"cubic_cell_side_angstrom": 10.608, "positions_angstrom": {"Al": [[6.403, 1.139, 6.576], [5.542, 7.149, 7.667], [4.931, 0.918, 9.405], [1.063, 9.08, 0.344], [0.136, 6.009, 3.231], [7.165, 2.569, 10.494], [8.841, 10.502, 9.711], [2.591, 4.321, 4.146], [3.996, 1.681, 5.277], [4.81, 3.605, 1.824], [4.89, 9.314, 1.357], [4.792, 9.57, 6.921], [8.041, 8.725, 6.91], [0.644, 6.073, 9.598], [7.891, 9.357, 1.599], [9.231, 7.996, 9.326], [10.131, 3.127, 9.561], [1.024, 1.729, 4.434], [2.988, 5.574, 7.115], [5.784, 6.164, 0.23], [0.919, 3.406, 1.763], [3.133, 1.138, 2.321], [2.052, 7.108, 4.922], [2.147, 8.636, 2.721], [6.785, 8.991, 4.65]], "N": [[4.197, 4.689, 3.258], [1.936, 5.337, 5.591], [6.478, 2.811, 1.611], [1.454, 4.841, 2.759], [1.208, 10.325, 7.497], [2.3, 8.318, 6.197], [10.562, 10.529, 10.39], [4.438, 4.849, 0.453], [4.757, 5.816, 6.586], [6.306, 6.009, 9.016], [6.241, 8.463, 6.478], [0.793, 10.546, 4.901], [8.913, 9.845, 8.07], [1.387, 1.772, 2.651], [6.693, 7.246, 3.922], [9.042, 5.564, 3.255], [3.593, 0.042, 5.936], [3.177, 4.002, 8.063], [10.378, 2.537, 5.494], [8.656, 9.368, 5.291], [6.35, 9.711, 2.501], [0.954, 2.634, 0.011], [0.688, 7.63, 3.806]], "O": [[8.878, 10.596, 2.474], [5.213, 10.503, 0.127], [9.425, 6.309, 9.98], [6.919, 4.41, 4.418], [3.244, 7.336, 3.53], [1.933, 6.435, 8.28], [0.757, 9.716, 2.067], [10.5, 2.038, 8.17], [3.379, 9.946, 2.239], [3.597, 2.44, 1.203], [0.071, 4.583, 8.693], [1.966, 7.731, 1.185], [2.399, 9.712, 9.93], [5.612, 0.252, 7.88], [4.268, 8.355, 8.193], [6.297, 0.213, 5.04], [8.624, 7.281, 7.77], [8.742, 8.016, 2.355], [5.256, 2.492, 6.269], [0.454, 7.988, 9.583], [1.784, 5.285, 0.12], [3.31, 1.594, 9.265], [7.076, 5.869, 1.548], [7.215, 4.113, 7.2], [2.503, 2.687, 5.026], [4.468, 1.577, 3.515], [4.806, 7.534, 0.945], [9.744, 3.077, 1.832], [9.516, 4.834, 6.527], [5.83, 2.517, 9.332], [8.436, 3.656, 9.807], [8.241, 1.202, 0.035], [8.056, 1.637, 6.676], [8.234, 8.981, 10.508], [8.018, 2.252, 3.841]], "Si": [[2.031, 9.987, 5.996], [7.85, 6.707, 2.81]], "Zr": [[9.899, 0.457, 6.644], [10.337, 0.99, 1.468], [8.358, 5.342, 8.422], [0.665, 3.893, 6.736], [8.047, 3.873, 2.552], [3.143, 6.089, 1.633], [5.471, 5.76, 4.565], [8.35, 3.377, 5.622], [2.927, 3.598, 10.079], [2.192, 8.448, 8.27], [10.025, 9.249, 3.813], [5.294, 4.073, 7.867], [1.45, 0.84, 9.211], [6.479, 1.067, 3.112]]}}, "structure_relaxed_by_dft": {"cubic_cell_side_angstrom": 10.603, "positions_angstrom": {"Al": [[6.408, 1.153, 6.575], [5.541, 7.141, 7.661], [4.935, 0.922, 9.402], [1.061, 9.073, 0.344], [0.137, 5.991, 3.217], [7.165, 2.569, 10.492], [8.836, 10.499, 9.7], [2.603, 4.311, 4.147], [4.0, 1.669, 5.268], [4.809, 3.609, 1.822], [4.891, 9.307, 1.361], [4.804, 9.572, 6.906], [8.044, 8.71, 6.896], [0.643, 6.071, 9.59], [7.886, 9.351, 1.597], [9.227, 8.007, 9.306], [10.123, 3.127, 9.553], [1.027, 1.728, 4.429], [2.984, 5.571, 7.123], [5.784, 6.159, 0.224], [0.928, 3.387, 1.764], [3.139, 1.132, 2.312], [2.04, 7.096, 4.926], [2.141, 8.625, 2.721], [6.782, 8.993, 4.634]], "N": [[4.199, 4.685, 3.253], [1.944, 5.329, 5.589], [6.469, 2.8, 1.616], [1.462, 4.826, 2.757], [1.202, 10.342, 7.495], [2.225, 8.307, 6.206], [10.557, 10.513, 10.382], [4.437, 4.851, 0.448], [4.748, 5.811, 6.59], [6.293, 5.99, 8.999], [6.243, 8.451, 6.472], [0.774, 10.544, 4.905], [8.922, 9.815, 8.068], [1.387, 1.75, 2.644], [6.693, 7.246, 3.915], [9.032, 5.557, 3.261], [3.584, 0.022, 5.925], [3.172, 3.988, 8.051], [10.379, 2.549, 5.482], [8.646, 9.373, 5.284], [6.347, 9.693, 2.521], [0.949, 2.629, 0.011], [0.684, 7.615, 3.791]], "O": [[8.855, 0.001, 2.478], [5.224, 10.512, 0.144], [9.419, 6.316, 9.972], [6.905, 4.417, 4.412], [3.236, 7.341, 3.544], [1.93, 6.435, 8.279], [0.75, 9.703, 2.065], [10.48, 2.031, 8.169], [3.372, 9.932, 2.229], [3.583, 2.451, 1.209], [0.074, 4.58, 8.692], [1.973, 7.731, 1.181], [2.4, 9.717, 9.931], [5.609, 0.261, 7.875], [4.259, 8.347, 8.163], [6.29, 0.217, 5.049], [8.615, 7.269, 7.756], [8.743, 8.012, 2.352], [5.253, 2.49, 6.26], [0.456, 7.982, 9.583], [1.782, 5.289, 0.126], [3.315, 1.587, 9.266], [7.074, 5.855, 1.545], [7.21, 4.113, 7.195], [2.507, 2.675, 5.022], [4.471, 1.562, 3.508], [4.821, 7.536, 0.938], [9.748, 3.072, 1.849], [9.513, 4.843, 6.532], [5.825, 2.524, 9.335], [8.429, 3.662, 9.813], [8.25, 1.209, 0.035], [8.059, 1.649, 6.675], [8.227, 8.982, 10.501], [8.02, 2.254, 3.844]], "Si": [[2.015, 9.981, 5.996], [7.845, 6.7, 2.806]], "Zr": [[9.889, 0.453, 6.635], [10.321, 0.989, 1.467], [8.367, 5.339, 8.411], [0.676, 3.896, 6.726], [8.047, 3.871, 2.543], [3.134, 6.08, 1.634], [5.459, 5.776, 4.568], [8.345, 3.397, 5.615], [2.924, 3.599, 10.069], [2.192, 8.445, 8.278], [10.019, 9.235, 3.812], [5.293, 4.086, 7.864], [1.447, 0.845, 9.213], [6.488, 1.061, 3.114]]}}, "run_times": ["melt and quench on the learned potential PET-MAD-S 1.6 (with VASP's single points, to correct its pressure), 6 runs (97 to 104 atoms): 5,590 to 6,799 s each on 4 vCPUs (AMD EPYC).", "r²SCAN+rVV10 relaxation in VASP, 6 runs (97 to 104 atoms): 190 to 548 s each on 16 vCPUs (AMD EPYC, Intel Xeon).", "r²SCAN response to a field in VASP, 4 runs (99 to 104 atoms): 505 to 2,165 s each on 16 vCPUs (AMD EPYC, Intel Xeon).", "r²SCAN+rVV10 force constants in VASP, 4 runs (99 to 104 atoms): 330 to 906 s each on 16 vCPUs (AMD EPYC).", "r²SCAN+rVV10 elastic constants in VASP, 6 runs (97 to 104 atoms): 503 to 933 s each on 16 vCPUs (AMD EPYC, Intel Xeon).", "HSE06 levels in VASP, 4 runs (99 to 104 atoms): 103 to 216 s each on 16 vCPUs (Intel Xeon).", "r²SCAN optical spectrum in VASP, 4 runs (99 to 104 atoms): 215 to 546 s each on 16 vCPUs (AMD EPYC, Intel Xeon)."]}